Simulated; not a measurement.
{"series": "on α-cristobalite SiO₂(101) with 4.9 single silanols per nm²: first SiH₂(NEt₂)₂ binds at O–H and loses NEt₂ as HNEt₂; and in this step HY replaces the grafted group's NEt₂ with Y, releasing HNEt₂", "what_changes": "the molecule HY", "about": "These values are gathered from the members' own records, and the series may have further members that aren't given here. A pair of members is compared in the methods that have both. The methods disagree on it if two put it in opposite orders, each by more than any stated margin, and it's otherwise too close to tell if one is within that margin. Signs are counted likewise. A percentage is null where the mean size is within the margin. Agreement between methods doesn't show that they're right.", "quantities": [{"quantity": "the barrier from the lowest earlier minimum on the surface to the saddle, in eV", "methods_and_checks": ["Plane-wave PAW DFT on slabs in VASP 6.6.1, with no zero-point terms. A learned potential proposed the structures, r²SCAN+rVV10 converged them, and any other method is a single point on those. This sort of step missed our check against measurements. Against 4 measured apparent activation energies, of silanes with silica's OH and of water with Al–CH₃, with zero-point terms added, r²SCAN+rVV10 was off by 0.27 eV on average (31% of their mean size), and too low in 2. On the same structures the error was 0.26 eV (30%) in HSE06-D3(BJ), 0.28 eV (33%) in rev-vdW-DF2, 0.48 eV (56%) in RPBE. Of 5 differences over 0.3 eV between those cases, r²SCAN+rVV10 had the right sign in 3, and was off by 0.45 eV (55%) on average. One reference was measured in supercritical CO₂, and one is our slope through two measured rates. No barrier of a metal precursor, or on a nitride, was checked. As a rough test of energies, one molecule's ligand exchanges in r²SCAN+rVV10 released this share of a whole cycle's measured heat, which includes the film's condensation: 72% for Al₂O₃. These checks, and any counts of repeated searches, are from calculations in our DFT code, another code. On our DFT code's structures for 81 cases, VASP's barriers and energies differed from that code's by a mean 0.016 eV in r²SCAN+rVV10 (1.4% of their mean size), by 0.009 eV or less in HSE06-D3(BJ) and RPBE (under 1%), and by 0.031 eV in rev-vdW-DF2 (3%). In the 38 quickest of 64 cases that were repeated whole, r²SCAN+rVV10's values differed by a median 0.013 eV (1%). But three of those searches ended with another path or site, and had values up to fourfold, or 1.5 eV, apart. RPBE has no dispersion term, so can put a state that dispersion binds, as it does a large adsorbed molecule, far too high. The methods' agreement is therefore also counted without it. A value “on a cluster” is a hybrid's on the slab, corrected to the named method on a cluster that is cut from it, and so isn't independent of that hybrid's."], "members": [{"member": "H₂", "note": "Its own record lists a doubt.", "r²SCAN+rVV10": 1.86, "CCSD(T) on a cluster": 2.07, "HSE06-D3(BJ)": 1.8, "rev-vdW-DF2": 1.86, "RPBE": 1.86, "ωB97M-V on a cluster": 1.99}, {"member": "H₂O₂", "note": "Its own record lists a doubt.", "r²SCAN+rVV10": 0.45, "HSE06-D3(BJ)": 0.62, "rev-vdW-DF2": 0.46, "RPBE": 0.73}, {"member": "N₂H₄", "note": "Its own record lists a doubt.", "r²SCAN+rVV10": 0.72, "CCSD(T) on a cluster": 0.91, "HSE06-D3(BJ)": 0.83, "rev-vdW-DF2": 0.75, "RPBE": 1.11, "ωB97M-V on a cluster": 0.9}], "agreement": {"margin": 0.03, "all methods but CCSD(T) on a cluster and RPBE and ωB97M-V on a cluster": {"on_each_member's_sign": {"agree": 3, "disagree": 0}, "on_each_pair's_order": {"agree": 3, "disagree": 0}}, "all methods": {"on_each_member's_sign": {"agree": 3, "disagree": 0}, "on_each_pair's_order": {"agree": 3, "disagree": 0}}, "HSE06-D3(BJ) against r²SCAN+rVV10": {"on_each_member's_sign": {"agree": 3, "disagree": 0}, "on_each_pair's_order": {"agree": 3, "disagree": 0}, "mean_difference": 0.0733, "mean_absolute_difference_as_percent_of_the_mean_size": 11.2, "mean_absolute_difference_in_changes_between_members_as_percent_of_their_mean_size": 16.3}, "rev-vdW-DF2 against r²SCAN+rVV10": {"on_each_member's_sign": {"agree": 3, "disagree": 0}, "on_each_pair's_order": {"agree": 3, "disagree": 0}, "mean_difference": 0.0133, "mean_absolute_difference_as_percent_of_the_mean_size": 1.3, "mean_absolute_difference_in_changes_between_members_as_percent_of_their_mean_size": 2.1}, "RPBE against r²SCAN+rVV10": {"on_each_member's_sign": {"agree": 3, "disagree": 0}, "on_each_pair's_order": {"agree": 3, "disagree": 0}, "mean_difference": 0.223, "mean_absolute_difference_as_percent_of_the_mean_size": 22.1, "mean_absolute_difference_in_changes_between_members_as_percent_of_their_mean_size": 27.7}, "CCSD(T) on a cluster against r²SCAN+rVV10": {"on_each_member's_sign": {"agree": 2, "disagree": 0}, "on_each_pair's_order": {"agree": 1, "disagree": 0}, "mean_difference": 0.2, "mean_absolute_difference_as_percent_of_the_mean_size": 15.5, "mean_absolute_difference_in_changes_between_members_as_percent_of_their_mean_size": 1.8}, "ωB97M-V on a cluster against r²SCAN+rVV10": {"on_each_member's_sign": {"agree": 2, "disagree": 0}, "on_each_pair's_order": {"agree": 1, "disagree": 0}, "mean_difference": 0.155, "mean_absolute_difference_as_percent_of_the_mean_size": 12.0, "mean_absolute_difference_in_changes_between_members_as_percent_of_their_mean_size": 4.4}}}, {"quantity": "the largest rise on the whole way from the reactants to the products, any desorption included, in eV", "methods_and_checks": ["Plane-wave PAW DFT on slabs in VASP 6.6.1, with no zero-point terms. A learned potential proposed the structures, r²SCAN+rVV10 converged them, and any other method is a single point on those. This sort of step missed our check against measurements. Against 4 measured apparent activation energies, of silanes with silica's OH and of water with Al–CH₃, with zero-point terms added, r²SCAN+rVV10 was off by 0.27 eV on average (31% of their mean size), and too low in 2. On the same structures the error was 0.26 eV (30%) in HSE06-D3(BJ), 0.28 eV (33%) in rev-vdW-DF2, 0.48 eV (56%) in RPBE. Of 5 differences over 0.3 eV between those cases, r²SCAN+rVV10 had the right sign in 3, and was off by 0.45 eV (55%) on average. One reference was measured in supercritical CO₂, and one is our slope through two measured rates. No barrier of a metal precursor, or on a nitride, was checked. As a rough test of energies, one molecule's ligand exchanges in r²SCAN+rVV10 released this share of a whole cycle's measured heat, which includes the film's condensation: 72% for Al₂O₃. These checks, and any counts of repeated searches, are from calculations in our DFT code, another code. On our DFT code's structures for 81 cases, VASP's barriers and energies differed from that code's by a mean 0.016 eV in r²SCAN+rVV10 (1.4% of their mean size), by 0.009 eV or less in HSE06-D3(BJ) and RPBE (under 1%), and by 0.031 eV in rev-vdW-DF2 (3%). In the 38 quickest of 64 cases that were repeated whole, r²SCAN+rVV10's values differed by a median 0.013 eV (1%). But three of those searches ended with another path or site, and had values up to fourfold, or 1.5 eV, apart. RPBE has no dispersion term, so can put a state that dispersion binds, as it does a large adsorbed molecule, far too high. The methods' agreement is therefore also counted without it. A value “on a cluster” is a hybrid's on the slab, corrected to the named method on a cluster that is cut from it, and so isn't independent of that hybrid's."], "members": [{"member": "H₂", "note": "Its own record lists a doubt.", "r²SCAN+rVV10": 1.86, "CCSD(T) on a cluster": 2.07, "HSE06-D3(BJ)": 1.8, "rev-vdW-DF2": 1.86, "RPBE": 1.96, "ωB97M-V on a cluster": 1.99}, {"member": "H₂O₂", "note": "Its own record lists a doubt.", "r²SCAN+rVV10": 0.82, "CCSD(T) on a cluster": 0.76, "HSE06-D3(BJ)": 0.8, "rev-vdW-DF2": 0.82, "RPBE": 0.73, "ωB97M-V on a cluster": 0.75}, {"member": "N₂H₄", "note": "Its own record lists a doubt.", "r²SCAN+rVV10": 0.99, "CCSD(T) on a cluster": 1.02, "HSE06-D3(BJ)": 0.99, "rev-vdW-DF2": 0.98, "RPBE": 1.11, "ωB97M-V on a cluster": 1.0}], "agreement": {"margin": 0.03, "all methods but CCSD(T) on a cluster and RPBE and ωB97M-V on a cluster": {"on_each_member's_sign": {"agree": 3, "disagree": 0}, "on_each_pair's_order": {"agree": 3, "disagree": 0}}, "all methods": {"on_each_member's_sign": {"agree": 3, "disagree": 0}, "on_each_pair's_order": {"agree": 3, "disagree": 0}}, "HSE06-D3(BJ) against r²SCAN+rVV10": {"on_each_member's_sign": {"agree": 3, "disagree": 0}, "on_each_pair's_order": {"agree": 3, "disagree": 0}, "mean_difference": -0.0267, "mean_absolute_difference_as_percent_of_the_mean_size": 2.2, "mean_absolute_difference_in_changes_between_members_as_percent_of_their_mean_size": 5.8}, "rev-vdW-DF2 against r²SCAN+rVV10": {"on_each_member's_sign": {"agree": 3, "disagree": 0}, "on_each_pair's_order": {"agree": 3, "disagree": 0}, "mean_difference": -0.00333, "mean_absolute_difference_as_percent_of_the_mean_size": 0.3, "mean_absolute_difference_in_changes_between_members_as_percent_of_their_mean_size": 1.0}, "CCSD(T) on a cluster against r²SCAN+rVV10": {"on_each_member's_sign": {"agree": 3, "disagree": 0}, "on_each_pair's_order": {"agree": 3, "disagree": 0}, "mean_difference": 0.06, "mean_absolute_difference_as_percent_of_the_mean_size": 8.2, "mean_absolute_difference_in_changes_between_members_as_percent_of_their_mean_size": 26.0}, "RPBE against r²SCAN+rVV10": {"on_each_member's_sign": {"agree": 3, "disagree": 0}, "on_each_pair's_order": {"agree": 3, "disagree": 0}, "mean_difference": 0.0433, "mean_absolute_difference_as_percent_of_the_mean_size": 8.4, "mean_absolute_difference_in_changes_between_members_as_percent_of_their_mean_size": 20.2}, "ωB97M-V on a cluster against r²SCAN+rVV10": {"on_each_member's_sign": {"agree": 3, "disagree": 0}, "on_each_pair's_order": {"agree": 3, "disagree": 0}, "mean_difference": 0.0233, "mean_absolute_difference_as_percent_of_the_mean_size": 5.7, "mean_absolute_difference_in_changes_between_members_as_percent_of_their_mean_size": 19.2}}}, {"quantity": "the saddle's energy from the gas, in eV", "methods_and_checks": ["Plane-wave PAW DFT on slabs in VASP 6.6.1, with no zero-point terms. A learned potential proposed the structures, r²SCAN+rVV10 converged them, and any other method is a single point on those. This sort of step missed our check against measurements. Against 4 measured apparent activation energies, of silanes with silica's OH and of water with Al–CH₃, with zero-point terms added, r²SCAN+rVV10 was off by 0.27 eV on average (31% of their mean size), and too low in 2. On the same structures the error was 0.26 eV (30%) in HSE06-D3(BJ), 0.28 eV (33%) in rev-vdW-DF2, 0.48 eV (56%) in RPBE. Of 5 differences over 0.3 eV between those cases, r²SCAN+rVV10 had the right sign in 3, and was off by 0.45 eV (55%) on average. One reference was measured in supercritical CO₂, and one is our slope through two measured rates. No barrier of a metal precursor, or on a nitride, was checked. As a rough test of energies, one molecule's ligand exchanges in r²SCAN+rVV10 released this share of a whole cycle's measured heat, which includes the film's condensation: 72% for Al₂O₃. These checks, and any counts of repeated searches, are from calculations in our DFT code, another code. On our DFT code's structures for 81 cases, VASP's barriers and energies differed from that code's by a mean 0.016 eV in r²SCAN+rVV10 (1.4% of their mean size), by 0.009 eV or less in HSE06-D3(BJ) and RPBE (under 1%), and by 0.031 eV in rev-vdW-DF2 (3%). In the 38 quickest of 64 cases that were repeated whole, r²SCAN+rVV10's values differed by a median 0.013 eV (1%). But three of those searches ended with another path or site, and had values up to fourfold, or 1.5 eV, apart. RPBE has no dispersion term, so can put a state that dispersion binds, as it does a large adsorbed molecule, far too high. The methods' agreement is therefore also counted without it. A value “on a cluster” is a hybrid's on the slab, corrected to the named method on a cluster that is cut from it, and so isn't independent of that hybrid's."], "members": [{"member": "H₂", "note": "Its own record lists a doubt.", "r²SCAN+rVV10": 1.81, "CCSD(T) on a cluster": 2.02, "HSE06-D3(BJ)": 1.73, "rev-vdW-DF2": 1.81, "RPBE": 1.96, "ωB97M-V on a cluster": 1.92}, {"member": "H₂O₂", "note": "Its own record lists a doubt.", "r²SCAN+rVV10": -0.33, "CCSD(T) on a cluster": -0.14, "HSE06-D3(BJ)": -0.11, "rev-vdW-DF2": -0.24, "RPBE": 0.5, "ωB97M-V on a cluster": -0.15}, {"member": "N₂H₄", "note": "Its own record lists a doubt.", "r²SCAN+rVV10": -0.18, "CCSD(T) on a cluster": 0.04, "HSE06-D3(BJ)": -0.05, "rev-vdW-DF2": -0.11, "RPBE": 0.75, "ωB97M-V on a cluster": 0.03}], "agreement": {"margin": 0.03, "all methods but CCSD(T) on a cluster and RPBE and ωB97M-V on a cluster": {"on_each_member's_sign": {"agree": 3, "disagree": 0}, "on_each_pair's_order": {"agree": 3, "disagree": 0}}, "all methods": {"on_each_member's_sign": {"agree": 1, "disagree": 2}, "on_each_pair's_order": {"agree": 3, "disagree": 0}}, "HSE06-D3(BJ) against r²SCAN+rVV10": {"on_each_member's_sign": {"agree": 3, "disagree": 0}, "on_each_pair's_order": {"agree": 3, "disagree": 0}, "mean_difference": 0.09, "mean_absolute_difference_as_percent_of_the_mean_size": 18.5, "mean_absolute_difference_in_changes_between_members_as_percent_of_their_mean_size": 14.0}, "rev-vdW-DF2 against r²SCAN+rVV10": {"on_each_member's_sign": {"agree": 3, "disagree": 0}, "on_each_pair's_order": {"agree": 3, "disagree": 0}, "mean_difference": 0.0533, "mean_absolute_difference_as_percent_of_the_mean_size": 6.9, "mean_absolute_difference_in_changes_between_members_as_percent_of_their_mean_size": 4.2}, "CCSD(T) on a cluster against r²SCAN+rVV10": {"on_each_member's_sign": {"agree": 2, "disagree": 1}, "on_each_pair's_order": {"agree": 3, "disagree": 0}, "mean_difference": 0.207, "mean_absolute_difference_as_percent_of_the_mean_size": 26.7, "mean_absolute_difference_in_changes_between_members_as_percent_of_their_mean_size": 1.4}, "RPBE against r²SCAN+rVV10": {"on_each_member's_sign": {"agree": 1, "disagree": 2}, "on_each_pair's_order": {"agree": 3, "disagree": 0}, "mean_difference": 0.637, "mean_absolute_difference_as_percent_of_the_mean_size": 82.3, "mean_absolute_difference_in_changes_between_members_as_percent_of_their_mean_size": 36.4}, "ωB97M-V on a cluster against r²SCAN+rVV10": {"on_each_member's_sign": {"agree": 2, "disagree": 0, "too_close_to_tell": 1}, "on_each_pair's_order": {"agree": 3, "disagree": 0}, "mean_difference": 0.167, "mean_absolute_difference_as_percent_of_the_mean_size": 21.6, "mean_absolute_difference_in_changes_between_members_as_percent_of_their_mean_size": 4.7}}}, {"quantity": "the adsorption energy, in eV", "methods_and_checks": ["Plane-wave PAW DFT on slabs in VASP 6.6.1, with no zero-point terms. A learned potential proposed the structures, r²SCAN+rVV10 converged them, and any other method is a single point on those. This sort of step missed our check against measurements. Against 4 measured apparent activation energies, of silanes with silica's OH and of water with Al–CH₃, with zero-point terms added, r²SCAN+rVV10 was off by 0.27 eV on average (31% of their mean size), and too low in 2. On the same structures the error was 0.26 eV (30%) in HSE06-D3(BJ), 0.28 eV (33%) in rev-vdW-DF2, 0.48 eV (56%) in RPBE. Of 5 differences over 0.3 eV between those cases, r²SCAN+rVV10 had the right sign in 3, and was off by 0.45 eV (55%) on average. One reference was measured in supercritical CO₂, and one is our slope through two measured rates. No barrier of a metal precursor, or on a nitride, was checked. As a rough test of energies, one molecule's ligand exchanges in r²SCAN+rVV10 released this share of a whole cycle's measured heat, which includes the film's condensation: 72% for Al₂O₃. These checks, and any counts of repeated searches, are from calculations in our DFT code, another code. On our DFT code's structures for 81 cases, VASP's barriers and energies differed from that code's by a mean 0.016 eV in r²SCAN+rVV10 (1.4% of their mean size), by 0.009 eV or less in HSE06-D3(BJ) and RPBE (under 1%), and by 0.031 eV in rev-vdW-DF2 (3%). In the 38 quickest of 64 cases that were repeated whole, r²SCAN+rVV10's values differed by a median 0.013 eV (1%). But three of those searches ended with another path or site, and had values up to fourfold, or 1.5 eV, apart. RPBE has no dispersion term, so can put a state that dispersion binds, as it does a large adsorbed molecule, far too high. The methods' agreement is therefore also counted without it. A value “on a cluster” is a hybrid's on the slab, corrected to the named method on a cluster that is cut from it, and so isn't independent of that hybrid's."], "members": [{"member": "H₂", "note": "Its own record lists a doubt.", "r²SCAN+rVV10": -0.05, "CCSD(T) on a cluster": -0.05, "HSE06-D3(BJ)": -0.07, "rev-vdW-DF2": -0.05, "RPBE": 0.11, "ωB97M-V on a cluster": -0.07}, {"member": "H₂O₂", "note": "Its own record lists a doubt.", "r²SCAN+rVV10": -0.78, "HSE06-D3(BJ)": -0.73, "rev-vdW-DF2": -0.7, "RPBE": -0.23}, {"member": "N₂H₄", "note": "Its own record lists a doubt.", "r²SCAN+rVV10": -0.9, "CCSD(T) on a cluster": -0.88, "HSE06-D3(BJ)": -0.88, "rev-vdW-DF2": -0.86, "RPBE": -0.36, "ωB97M-V on a cluster": -0.87}], "agreement": {"margin": 0.03, "all methods but CCSD(T) on a cluster and RPBE and ωB97M-V on a cluster": {"on_each_member's_sign": {"agree": 3, "disagree": 0}, "on_each_pair's_order": {"agree": 3, "disagree": 0}}, "all methods": {"on_each_member's_sign": {"agree": 2, "disagree": 1}, "on_each_pair's_order": {"agree": 3, "disagree": 0}}, "HSE06-D3(BJ) against r²SCAN+rVV10": {"on_each_member's_sign": {"agree": 3, "disagree": 0}, "on_each_pair's_order": {"agree": 3, "disagree": 0}, "mean_difference": 0.0167, "mean_absolute_difference_as_percent_of_the_mean_size": 5.2, "mean_absolute_difference_in_changes_between_members_as_percent_of_their_mean_size": 8.2}, "rev-vdW-DF2 against r²SCAN+rVV10": {"on_each_member's_sign": {"agree": 3, "disagree": 0}, "on_each_pair's_order": {"agree": 3, "disagree": 0}, "mean_difference": 0.04, "mean_absolute_difference_as_percent_of_the_mean_size": 6.9, "mean_absolute_difference_in_changes_between_members_as_percent_of_their_mean_size": 9.4}, "RPBE against r²SCAN+rVV10": {"on_each_member's_sign": {"agree": 2, "disagree": 1}, "on_each_pair's_order": {"agree": 3, "disagree": 0}, "mean_difference": 0.417, "mean_absolute_difference_as_percent_of_the_mean_size": 72.3, "mean_absolute_difference_in_changes_between_members_as_percent_of_their_mean_size": 45.9}, "CCSD(T) on a cluster against r²SCAN+rVV10": {"on_each_member's_sign": {"agree": 2, "disagree": 0}, "on_each_pair's_order": {"agree": 1, "disagree": 0}, "mean_difference": 0.01, "mean_absolute_difference_as_percent_of_the_mean_size": 2.1, "mean_absolute_difference_in_changes_between_members_as_percent_of_their_mean_size": 2.4}, "ωB97M-V on a cluster against r²SCAN+rVV10": {"on_each_member's_sign": {"agree": 2, "disagree": 0}, "on_each_pair's_order": {"agree": 1, "disagree": 0}, "mean_difference": 0.005, "mean_absolute_difference_as_percent_of_the_mean_size": 5.3, "mean_absolute_difference_in_changes_between_members_as_percent_of_their_mean_size": 5.9}}}, {"quantity": "the reaction energy, in eV", "methods_and_checks": ["Plane-wave PAW DFT on slabs in VASP 6.6.1, with no zero-point terms. A learned potential proposed the structures, r²SCAN+rVV10 converged them, and any other method is a single point on those. This sort of step missed our check against measurements. Against 4 measured apparent activation energies, of silanes with silica's OH and of water with Al–CH₃, with zero-point terms added, r²SCAN+rVV10 was off by 0.27 eV on average (31% of their mean size), and too low in 2. On the same structures the error was 0.26 eV (30%) in HSE06-D3(BJ), 0.28 eV (33%) in rev-vdW-DF2, 0.48 eV (56%) in RPBE. Of 5 differences over 0.3 eV between those cases, r²SCAN+rVV10 had the right sign in 3, and was off by 0.45 eV (55%) on average. One reference was measured in supercritical CO₂, and one is our slope through two measured rates. No barrier of a metal precursor, or on a nitride, was checked. As a rough test of energies, one molecule's ligand exchanges in r²SCAN+rVV10 released this share of a whole cycle's measured heat, which includes the film's condensation: 72% for Al₂O₃. These checks, and any counts of repeated searches, are from calculations in our DFT code, another code. On our DFT code's structures for 81 cases, VASP's barriers and energies differed from that code's by a mean 0.016 eV in r²SCAN+rVV10 (1.4% of their mean size), by 0.009 eV or less in HSE06-D3(BJ) and RPBE (under 1%), and by 0.031 eV in rev-vdW-DF2 (3%). In the 38 quickest of 64 cases that were repeated whole, r²SCAN+rVV10's values differed by a median 0.013 eV (1%). But three of those searches ended with another path or site, and had values up to fourfold, or 1.5 eV, apart. RPBE has no dispersion term, so can put a state that dispersion binds, as it does a large adsorbed molecule, far too high. The methods' agreement is therefore also counted without it. A value “on a cluster” is a hybrid's on the slab, corrected to the named method on a cluster that is cut from it, and so isn't independent of that hybrid's."], "members": [{"member": "H₂", "note": "Its own record lists a doubt.", "r²SCAN+rVV10": 0.96, "CCSD(T) on a cluster": 0.95, "HSE06-D3(BJ)": 0.85, "rev-vdW-DF2": 0.96, "RPBE": 0.16, "ωB97M-V on a cluster": 0.92}, {"member": "H₂O₂", "note": "Its own record lists a doubt.", "r²SCAN+rVV10": -0.43, "HSE06-D3(BJ)": -0.33, "rev-vdW-DF2": -0.35, "RPBE": -0.78}, {"member": "N₂H₄", "note": "Its own record lists a doubt.", "r²SCAN+rVV10": -0.18, "HSE06-D3(BJ)": -0.17, "rev-vdW-DF2": -0.15, "RPBE": -0.54}], "agreement": {"margin": 0.03, "all methods but CCSD(T) on a cluster and RPBE and ωB97M-V on a cluster": {"on_each_member's_sign": {"agree": 3, "disagree": 0}, "on_each_pair's_order": {"agree": 3, "disagree": 0}}, "all methods": {"on_each_member's_sign": {"agree": 3, "disagree": 0}, "on_each_pair's_order": {"agree": 3, "disagree": 0}}, "HSE06-D3(BJ) against r²SCAN+rVV10": {"on_each_member's_sign": {"agree": 3, "disagree": 0}, "on_each_pair's_order": {"agree": 3, "disagree": 0}, "mean_difference": 0.0, "mean_absolute_difference_as_percent_of_the_mean_size": 14.0, "mean_absolute_difference_in_changes_between_members_as_percent_of_their_mean_size": 15.1}, "rev-vdW-DF2 against r²SCAN+rVV10": {"on_each_member's_sign": {"agree": 3, "disagree": 0}, "on_each_pair's_order": {"agree": 3, "disagree": 0}, "mean_difference": 0.0367, "mean_absolute_difference_as_percent_of_the_mean_size": 7.0, "mean_absolute_difference_in_changes_between_members_as_percent_of_their_mean_size": 5.8}, "RPBE against r²SCAN+rVV10": {"on_each_member's_sign": {"agree": 3, "disagree": 0}, "on_each_pair's_order": {"agree": 3, "disagree": 0}, "mean_difference": -0.503, "mean_absolute_difference_as_percent_of_the_mean_size": 96.2, "mean_absolute_difference_in_changes_between_members_as_percent_of_their_mean_size": 32.4}}}]}